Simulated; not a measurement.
{"formula": "Ba4Zr3TiO12", "space_group": "P4/mmm", "property": "spin–orbit splittings at the band edges", "method": {"name": "r²SCAN with spin–orbit coupling", "program": "dft", "known_error": "In our tests on 11 semiconductors with no atom heavier than tellurium, r²SCAN's split-off energies were typically 5% under the measured ones (in Carrier and Wei, arXiv:cond-mat/0403409), while its gaps are usually too narrow, and its spin splittings have had only one test against measurement (Sakano et al., arXiv:1205.3005)."}, "notes": ["The bands, and so the gap, were made self-consistent with spin–orbit coupling, with no atom moved.", "The crystal has an inversion, which with time reversal keeps every level twofold, so no band's spins are split.", "The remaining notes are on the crystal's structure and ground state.", "The gap in r²SCAN is typically 20 to 30% too narrow, by our tests."], "values": {"r²SCAN_gap_without_the_coupling_eV": 2.24, "r²SCAN_gap_with_the_coupling_eV": 2.23, "valence_top_at": "M", "conduction_bottom_at": "Γ", "valence_spin_splitting_meV": 0, "valence_spin_splitting_coefficient_α_eV_Å": 0, "conduction_spin_splitting_meV": 0, "conduction_spin_splitting_coefficient_α_eV_Å": 0}, "structure": {"cell": {"a": 4.165, "c": 16.566}, "sites": [["Ba", "2g", 0, 0, 0.1278], ["Ba", "2g", 0, 0, 0.3831], ["Zr", "1c", 0.5, 0.5, 0], ["Zr", "2h", 0.5, 0.5, 0.2546], ["Ti", "1d", 0.5, 0.5, 0.5], ["O", "2e", 0, 0.5, 0.5], ["O", "2f", 0, 0.5, 0], ["O", "2h", 0.5, 0.5, 0.1276], ["O", "2h", 0.5, 0.5, 0.3836], ["O", "4i", 0, 0.5, 0.2544]], "relaxed_in": "r²SCAN", "starting_structure": "a calculated one from the Materials Project"}, "ground_state": {"method": "r²SCAN", "program": "dft", "energy_above_hull_meV_per_atom": 12, "magnetic_order": "none"}, "notes_on_the_results": {"notes": ["Without the coupling, neither edge is a threefold level that lies clear of the other bands, so no split-off energy is given."]}, "run_times": {"this_property": ["r²SCAN+SOC single point with band energies (20 atoms, 32 k-points, with a search for the band edges over many further k-points): 16 s on 16 vCPUs (AMD EPYC)."]}}